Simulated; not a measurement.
{"formula": "TlPuF4", "space_group": "P4/mmm", "property": "relaxed structure and formation energy", "method": {"name": "r²SCAN", "program": "dft", "known_error": "On compounds of Pa to Cm in our tests, with or without rVV10, it missed over 50 measured formation enthalpies by 0.07 to 0.08 eV per atom and 147 volumes by 2.2% on average."}, "notes": ["A learned potential took the relaxation's first steps, and DFT finished it. No distortion of lower symmetry was looked for, except any that an order of spins or orbitals brings, so the crystal may be unstable against one.", "The values with spin–orbit coupling rest on a further run, with no atom moved and the spins started along c. All the others leave it out. With Pa to Cm we haven't tested the coupling's effect on the formation energy against measurement, and it can differ much between functionals and between programs.", "The hull is built from a list of measured and predicted phases of these elements, in the same method. Most of those were relaxed by a learned potential and then loosely by DFT, which in a few left the potential's cell as it was.", "In our tests the cohesive energies of Th to Cm missed by up to 1 eV per atom.", "Without spin–orbit coupling, which lowers free atoms of Tl, Pb, Bi and Po, the cohesive energy is too high.", "The density takes Pu's mass number as 244.", "The formation energy is relative to hcp Tl, distorted δ-Pu (not its usual form, antiferromagnetic in r²SCAN, unlike the real metal) and F₂ molecules.", "Our list of phases has no other structure of this formula, so none was compared.", "A partly filled 5f shell has several states in r²SCAN, and a calculation can end in one that is up to 0.1 eV per atom above the lowest, with another gap and another ranking of the magnetic orders.", "The moments on plutonium are the spins alone, without the orbital moment, which opposes the spin and is usually as large or larger. The real moments on plutonium, and their order, may be quite different, or they may vanish. With five 5f electrons plutonium's real moment is about 1 μB at most, and with six it is zero, so a larger spin here doesn't mean a larger real moment.", "Plutonium has no stable isotope, so this crystal is radioactive.", "Its gap is called direct or indirect in the zone of the magnetic cell, which is twice as large as the crystal's primitive cell and folds its bands. r²SCAN puts the filled 5f levels of plutonium too high and the empty ones too low, so the real gap may be much wider than r²SCAN's, as it was by 1.5 to 2 eV in our tests of three dioxides.", "Its two gaps alone don't show whether spin–orbit coupling has inverted the bands.", "With spin–orbit coupling a gap in r²SCAN is usually too narrow, unless the bands are inverted, so it needn't be nearer the real one than the gap without.", "r²SCAN can choose the wrong magnetic order, or give one to a crystal that really has none."], "caution": "Some of these results are doubtful; see the notes after them.", "structure": {"cell": {"a": 4.018, "c": 6.609}, "sites": [["Tl", "1a", 0, 0, 0], ["Pu", "1d", 0.5, 0.5, 0.5], ["F", "4i", 0, 0.5, 0.3012]], "relaxed_in": "r²SCAN", "before_relaxation": {"source": "a calculated one, made by putting other elements into a structure from the Materials Project or the Crystallography Open Database and relaxing it with the learned potential PET-OMat", "space_group": "P4/mmm", "cell": {"a": 4.053, "c": 6.699}, "sites": [["Tl", "1a", 0, 0, 0], ["Pu", "1d", 0.5, 0.5, 0.5], ["F", "4i", 0, 0.5, 0.3038]]}}, "values": {"formation_energy_eV_per_atom": -3.389, "energy_above_hull_meV_per_atom": 35, "cohesive_energy_eV_per_atom": 4.86, "band_gap_eV": 0.83, "gap_is_direct": true, "least_direct_gap_eV": 0.83, "density_g_per_cm3": 8.16, "volume_Å3_per_atom": 17.79, "magnetic_order": "antiferromagnetic", "kind_of_order_is_decided_in_this_method": true, "net_moment_μB_per_formula_unit": 0.0, "formation_energy_with_spin_orbit_eV_per_atom": -3.336, "band_gap_with_spin_orbit_eV": 0.52, "dimensions_of_bonding": 3, "is_polar": false, "nearest_neighbours_Å": {"Pu–F": 2.4, "Tl–F": 2.83}, "neighbours": {"Tl": "8 F at 2.83 Å [distorted TlF₈ cube]", "Pu": "8 F at 2.40 Å [PuF₈ cube]", "F": "2 Pu at 2.40 Å (114° apart) and 2 Tl at 2.83 Å"}, "lowest_mixture_of_other_formulas": [{"formula": "PuF3", "space_group": "P6_3cm", "share_of_atoms": 0.667, "formation_energy_eV_per_atom": -4.194, "structure_is_by_analogy": true}, {"formula": "TlF", "space_group": "Pbcm", "share_of_atoms": 0.333, "formation_energy_eV_per_atom": -1.882, "structure_is_from": "the Materials Project"}], "energy_above_that_mixture_meV_per_atom": 35}, "notes_on_the_results": {"notes": ["Through its 8 F, Tl shares edges with 4 Tl and 8 Pu. Through its 8 F, Pu shares edges with 8 Tl and 4 Pu.", "In its magnetic order, a distortion strains the crystal by up to 0.9%, which is averaged out in the structure that is given.", "A run with spin–orbit coupling can settle in several states, so it was started both afresh and from the saved density of a run without the coupling. The start from the density gives the values with the coupling, since it ended 169 meV per Pu atom below the fresh start, which had no gap, or one under 0.05 eV. These starts can't rule out a still lower state. Each run that read the density was on the DFT code, and its time includes a repeat of the run that saved it."]}, "run_times": {"relaxation_and_ground_state": ["r²SCAN single point, 17 runs (spin-polarised): from 8 s (6 atoms, 100 k-points, light settings) to 63 s (12 atoms, 96 k-points, light settings) on 4 vCPUs (Intel Xeon), summing to 7.9 min.", "r²SCAN relaxation, 2 runs (6 atoms, 150 k-points, spin-polarised): 79 s (6 steps) and 2.2 min (9 steps) on 4 vCPUs (Intel Xeon).", "r²SCAN relaxation, 5 runs (spin-polarised): from 21 s (6 atoms, 810 k-points, 2 steps) to 34 s (12 atoms, 200 k-points, 4 steps) on 16 vCPUs, summing to 2.3 min.", "r²SCAN single point with band energies, 2 runs (12 atoms, 200 k-points, spin-polarised): 14 s (bands at 137 k-points) and 25 s (bands at 26 k-points) on 16 vCPUs.", "r²SCAN single point with band energies (12 atoms, 60 k-points, bands at 14 k-points, spin-polarised): 39 s on 4 vCPUs (Intel Xeon).", "r²SCAN+SOC single point with band energies (12 atoms, 60 k-points, bands at 14 k-points): 88 s on 16 vCPUs (Intel Xeon).", "r²SCAN+SOC single point with band energies, 2 runs (12 atoms, 60 k-points): 6.1 min (bands at 14 k-points) and 12 min (with a search for the band edges over many further k-points) on 4 vCPUs (Intel Xeon).", "Together these used 3.2 vCPU-hours."]}}